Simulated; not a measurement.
{"formula": "Ca2Pt2Zn3", "space_group": "C2/m", "property": "plasma frequency and Fermi velocity", "method": {"name": "r²SCAN", "program": "The DFT code and BoltzTraP2 26.3.1", "known_error": "In our tests on 28 metals, its plasma frequencies missed the measured ones by 13% in the median and were mostly too high, most of all in the magnets Fe and FeSn, at 1.7 and 2.6 times the measured."}, "notes": ["BoltzTraP2 interpolated the bands from 1102 irreducible k-points. The sums over the Fermi surface are at 300 K, without spin–orbit coupling. The plasma frequency is Drude's, unscreened. All electrons are taken to have one mean free path λ, which isn't calculated. Correlations that make electrons heavier are left out."], "structure": {"cell": {"a": 10.286, "b": 4.135, "c": 7.104, "beta": 114.89}, "sites": [["Ca", "4i", 0.3573, 0, 0.2285], ["Pt", "4i", 0.366, 0, 0.7966], ["Zn", "2a", 0, 0, 0], ["Zn", "4i", 0.1475, 0, 0.4383]], "relaxed_in": "r²SCAN", "starting_structure": "a calculated one from the Alexandria database"}, "values": {"plasma_frequency_eV": 4.59, "rms_fermi_velocity_1e5_m_per_s": 5.9, "resistivity_times_mean_free_path_1e-16_ohm_m2": 14.8, "lowest_plasma_frequency_eV": 3.71, "highest_plasma_frequency_eV": 5.06, "resistivity_times_mean_free_path_along_best_axis_1e-16_ohm_m2": 12.3, "resistivity_times_mean_free_path_along_worst_axis_1e-16_ohm_m2": 20.4}, "ground_state": {"method": "r²SCAN", "program": "dft", "energy_above_hull_meV_per_atom": 28, "magnetic_order": "none"}, "notes_on_the_results": {"notes": ["The plasma frequency is 5.06 eV at 17° from the normal to the ab plane, 4.88 along b and 3.71 at 17° from a, with a root mean square of 4.59. On their own k-mesh, these sums have 0.45 states per eV and atom at the Fermi level.", "The resistivity times λ is 12.3 × 10⁻¹⁶ Ω m² at 22° from the normal to the ab plane, 13.9 along b and 20.4 at 4° from [10−1], with a harmonic mean of 14.8."]}, "run_times": {"this_property": ["r²SCAN single point with band energies, 5 runs (7 atoms, 384 k-points): from 11 s (bands at 144 k-points) to 19 s (bands at 1,102 k-points) on 16 vCPUs (AMD EPYC), summing to 71 s.", "BoltzTraP2, band interpolation and Boltzmann transport, 3 runs (7 atoms, 4 bands): from 7 s (144 irreducible k-points) to 11 s (1,102 irreducible k-points) on 4 vCPUs (AMD EPYC), summing to 27 s.", "Together these used 21 vCPU-minutes."]}}